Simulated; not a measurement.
{"formula": "KIO3", "space_group": "R3c", "property": "band gap under pressure", "method": {"name": "r²SCAN, from cells of slightly less and more volume with the shape and atoms relaxed, at 0 K", "program": "dft", "known_error": "In our tests of r²SCAN on nine mostly stiff crystals without moments, the gap's dE/d ln V was on average 1.0 eV from the measured one and its dE/dP 7 meV per GPa, though a soft crystal's error per GPa can be many times that."}, "notes": ["The slopes leave out spin–orbit coupling, which can change them.", "The remaining notes are on the crystal's structure and ground state.", "The gap in r²SCAN is typically 20 to 30% too narrow, by our tests.", "With spin–orbit coupling a gap in r²SCAN is usually too narrow, so it needn't be nearer the real one than the gap without."], "caution": "Some of these results are doubtful; see the notes after them.", "structure": {"cell": {"a": 6.295, "c": 15.536}, "sites": [["K", "6a", 0, 0, 0], ["I", "6a", 0, 0, 0.2496], ["O", "18b", 0.047, 0.4632, 0.4711]], "relaxed_in": "r²SCAN", "starting_structure": "a calculated one from the Materials Project"}, "values": {"gap_slope_with_pressure_meV_per_GPa": -89.3, "gap_slope_with_log_volume_eV": 2.15, "least_direct_gap_slope_with_log_volume_eV": 2.15, "hydrostatic_bulk_modulus_GPa": 24.1}, "ground_state": {"method": "r²SCAN", "program": "dft", "energy_above_hull_meV_per_atom": 0, "band_gap_eV": 3.32, "band_gap_with_spin_orbit_eV": 3.1, "magnetic_order": "none"}, "notes_on_the_results": {"notes": ["With 2% less and more volume (steps of 0.02 in ln V), and the shape and atoms relaxed, the pressure changes by +0.53 and −0.44 GPa, which is a bulk modulus of 24.1 GPa. Each 1% of volume changes a by 0.13% and c by 0.74%.", "The r²SCAN gap changes by −41 meV when squeezed and by +45 meV when stretched, so dE/d ln V is 2.15 eV and dE/dP is −89.3 meV per GPa.", "The gap stays direct, so the least direct gap has nearly the same slope.", "Its elastic constants didn't settle whether the structure is mechanically stable, and these results are for it with its symmetry kept."]}, "run_times": {"this_property": ["r²SCAN relaxation in a fixed cell, 7 runs (10 atoms, 6×6×6 k-mesh): from 7 s (1 step) to 15 s (4 steps) on 16 vCPUs (AMD EPYC), summing to 83 s.", "r²SCAN single point with band energies, 3 runs (10 atoms, 4×4×4 k-mesh, bands at 35 k-points): 10 to 12 s each on 4 vCPUs (AMD EPYC), summing to 34 s.", "Together these used 24 vCPU-minutes."]}}